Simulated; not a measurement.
{"formula": "SiS2", "space_group": "Ibam", "property": "relaxed structure and ground state", "method": {"name": "AM05", "program": "VASP 6.6.1", "in_general": "The crystal is relaxed with density functional theory in VASP, a plane-wave PAW code, using AM05, a GGA functional, with spin. DFT starts from a learned potential's guess (PET-MAD or PET-OMat) where that lies near the starting structure, and from the starting structure too where the guess goes far. A few collinear magnetic orders are tried wherever a moment survives, and the relaxation keeps the starting symmetry unless such an order lowers it. All this is at 0 K, for perfectly ordered crystals, without zero-point energy, spin–orbit coupling, a Hubbard U or long-range dispersion forces. VASP gives the energies, forces and stresses, and our own optimiser moves the atoms and the cell, with the stress corrected for the finite cutoff."}, "caution": "Some of these results are doubtful; see the notes after them.", "structure": {"cell": {"a": 9.401, "b": 16.843, "c": 5.549}, "sites": [["Si", "4a", 0, 0, 0.25], ["S", "8j", 0.1224, 0.0683, 0]], "relaxed_in": "AM05", "starting_structure": "a measured one from the Crystallography Open Database", "before_relaxation": {"space_group": "Ibam", "cell": {"a": 5.6, "b": 9.55, "c": 5.53}, "sites": [["Si", "4a", 0, 0, 0.25], ["S", "8j", 0.208, 0.119, 0]]}}, "values": {"volume_Å3_per_atom": 73.23, "density_g_per_cm3": 0.7, "band_gap_eV": 3.39, "least_direct_gap_eV": 3.81, "magnetic_order": "none"}, "measured": ["The calculation began from the structure of COD 1010272 (Zintl and Loosen, Zeitschrift für Physikalische Chemie, 1935, doi:10.1515/zpch-1935-17428)."], "notes_on_the_results": {"notes": ["Relaxed SiS₂: space group Ibam, 6 atoms in the primitive cell, 73.23 Å³ per atom, 0.70 g/cm³", "Neighbours: Si has 4 S at 2.14 Å [SiS₄ tetrahedron, angles 99 to 115°]. S has 2 Si at 2.14 Å (81° apart). The shortest Si–Si distance is 2.77 Å.", "The strongest bonds, judged by their lengths, form chains, and the shortest contact between those is S–S at 7.13 Å.", "DFT ends in this structure from a learned potential's guess, which lay near the starting structure.", "Elemental S couldn't be calculated in AM05, so there is no formation energy.", "Magnetism: no moments survive from a start with parallel spins.", "Band gap (AM05): 3.39 eV, indirect, from the zone-boundary point k = (0.5, 0.5, 0) to a point near k = (0, 0.94, 0.39). The least direct gap is 3.81 eV, at a point near k = (0.07, 1, 0.21). Here k is in the reciprocal axes of the conventional cell."], "on_the_method": {"caveats": ["Its layers, chains or molecules are all but unbound in this functional, so its volume probably depends on where the relaxation stopped."]}}, "run_times": {"this_calculation": ["VASP, AM05 single point (6 atoms, 32 k-points, spin-polarised, light settings): 15 s on 16 vCPUs (AMD EPYC).", "The learned potential PET-OMat, finite-difference Hessian to precondition DFT's relaxation, 4 runs (6 atoms): 8 to 12 s each on 4 vCPUs (AMD EPYC), summing to 39 s.", "VASP, AM05 relaxation, 4 runs (6 atoms): from 93 s (16 k-points, 10 steps) to 4.1 min (32 k-points, 16 steps) on 16 vCPUs, summing to 12 min.", "VASP, AM05 single point with band energies (6 atoms, 24 k-points, bands at 109 k-points): 2.2 min on 16 vCPUs (AMD EPYC).", "Together these used 3.8 vCPU-hours."]}}